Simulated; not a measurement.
{"formula": "Ba7Ca2", "space_group": "P-62m", "property": "Bader charges", "method": {"name": "r²SCAN, with Bader's analysis of the density", "program": "our DFT code", "known_error": "In our tests on over 100 crystals, our DFT code's and VASP's mean charges of an element differed by 0.01 e in the median, and by about 0.3 e at most, in perchlorates, where our DFT code's match a calculation with all the electrons."}, "notes": ["Sites are numbered by element in the order of the structure's list, and are given only where an element's atoms differ by 0.05 e or more.", "A Bader charge is not an oxidation state: in a salt it's usually smaller, and in an alloy it also counts how the atoms share the space.", "Our own script averages the atoms' charges, and gives any maximum of the density on a bond between two like atoms of a non-metal or metalloid to those atoms."], "caution": "Some of these results are doubtful; see the notes after them.", "values": {"mean_charges_e": null}, "structure": {"cell": {"a": 12.166, "c": 4.316}, "sites": [["Ba", "1a", 0, 0, 0], ["Ba", "3f", 0.3572, 0, 0], ["Ba", "3g", 0.682, 0, 0.5], ["Ca", "2d", "1/3", "2/3", 0.5]], "relaxed_in": "r²SCAN", "starting_structure": "a calculated one from the Alexandria database"}, "ground_state": {"method": "r²SCAN", "program": "our DFT code", "energy_above_hull_meV_per_atom": 31, "magnetic_order": "antiferromagnetic"}, "notes_on_the_results": {"notes": ["A run for this analysis departs from the ground state's: a moment differs by 0.39 μB. So one of the two isn't converged, or they are in different states. For that reason its figures, which follow, don't count as the crystal's values.", "Bader charges, in e, as each element's mean: Ba +0.25 and Ca −0.79.", "The density has maxima away from the nuclei, whose 0.15 electrons per formula unit belong to no atom.", "Where an element's atoms differ, their charges by site are: Ba1 −0.28, Ba2 +0.43 to +0.49 and Ba3 +0.17 to +0.24.", "The atoms' regions have mean volumes, in Å³, of: Ba 57.6 and Ca 73.2.", "The remaining notes are on the crystal's structure and ground state.", "Another structure of this formula, one from Alexandria in space group P-31m, lies 16 meV per atom below the crystal.", "DFT often gives a metal weak moments that the real one lacks, so this one's may not be real.", "In its magnetic order, a distortion strains the crystal by up to 1.1% and shifts atoms by up to 0.06 Å, which is averaged out in the structure that is given."]}, "run_times": {"this_property": ["Our DFT code, r²SCAN single point with Bader charges, 2 runs (18 atoms, 96 k-points, spin-polarised): 11 to 30 min each on 16 vCPUs (AMD EPYC)."]}}